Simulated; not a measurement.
{"property": "capture of carriers at a defect's level", "host": "hexagonal La₂O₃", "formula": "La2O3", "space_group": "P-3m1", "defect": "N on a site of O", "symbol": "N_O", "level": "(+6/+5)", "method": "Every value is calculated by DFT, and not measured, in our plane-wave PAW DFT code. Each is under its method's name: the screened hybrid HSE06; DD-r²SCAN, which is r²SCAN with a share of 1/ε∞ = 0.225 of unscreened exact exchange; the middle-range hybrid HISS; or plain r²SCAN, whose gap is too narrow. The cell has 120 sites, on r²SCAN's lattice, with one mean-value k-point and smooth cutoffs centred on 510 eV (HSE06 and HISS) and 540 eV (DD-r²SCAN and r²SCAN). Each charge's start came from a search of many sites, shapes and spins in r²SCAN and HSE06, on an earlier build. HSE06 relaxed those starts. To find two states that a downhill path joins, one charge's structure is then given the other charge and relaxed. Each method relaxed both states at those spins, and followed each along the line through the minima, with closed shells kept unpolarised. Lower electronic states were searched for at both minima's structures, and not at the other points. The points take a looser SCF tolerance than the default, which moved a test's energy by under 0.2 meV. Where the carrier leaves its orbital on the defect, the difference of the two curves is extended as a straight line. Levels have Kumagai and Oba's correction (Phys. Rev. B 89, 195205), and count from that method's own band edges. The ions beyond the cell are added, as a second vibration that a point charge displaces, to the relaxation energies, Huang–Rhys factors, light, barriers and cross-sections. Cross-sections follow Alkauskas, Yan and Van de Walle (Phys. Rev. B 90, 075202), on each method's anharmonic curves. All take HSE06's electron–phonon coupling with the bands within 26 meV of the edge, uncorrected for the cell's charge, and a point charge's Sommerfeld factor at HSE06's harmonic mean mass. That analysis is by our own code. There is no spin–orbit coupling, dispersion term, vibrational entropy or narrowing of the gap by vibrations.", "lab_check": {"result": "This kind missed most of the marks that were set before it was compared with measurements. Only its levels passed. The figures are HSE06's, mostly for Si, Ge and GaN, and no gate oxide or silicon nitride was checked.", "levels": "Passed in HSE06 and DD-r²SCAN, and missed in the other two. 55 of 57 were found, and missed by 0.13 eV on average (10% of the gap), and by up to 0.67. DD-r²SCAN's missed by 0.13, HISS's by 0.18 and r²SCAN's by 0.28. Differences within a host missed by 0.14 eV, which is 90% of their mean size, though those over 0.2 eV had the right sign in 93% of pairs. The only three in oxides (Ga₂O₃ and ZnO) were all about 0.4 eV too shallow (34 to 71% of their depth). HSE06's gaps of GaN and AlN are 8% too narrow, and the other hybrids' 5 to 16% too wide. Oxides' gaps may be further off.", "relaxation_energies": "Missed. 20 were too large by 0.17 eV on average (53% of the measured mean), as an offset and not a factor, and the other hybrids' were larger still. In GaN about 0.07 eV of that comes from how the measured ones are defined. Changes within a host were good to 28%, and those over 0.1 eV had the right sign in 96% of pairs. Ten phonon energies were 37% too low, largely as they leave out the ions beyond the cell.", "light": "Missed. All 16 energies were too low, by 0.45 eV on average (17%; DD-r²SCAN's missed by 12% and HISS's by 11%) and by up to 1.3 in ZnO, though changes over 0.2 eV within a host all had the right sign. Ten widths in GaN were within 11% on average, but their order was unreliable.", "cross_sections": "Missed badly. 30 of 44 got a value. The 16 that release under three times their relaxation energy were off by a median factor of 10, and by up to 10⁵. The other 14 were off by a median factor of about 6,000, and by up to 10¹⁰ or more, nearly all too low, as were all 7 at attractive centres.", "barriers": "Missed. The cross-sections' own had a value for only 11, which missed by 0.02 eV on average, or as much as their size. Of the 16 classical barriers on the curves, 8 were under 0.1 eV, and the rest were 0.12 to 2.3 eV. So a high barrier or a small cross-section here doesn't show that the real capture is slow."}, "known_error": "A random sample, of 69 levels of 25 defects, was repeated in HSE06 in a cell about twice as large, at one k-point. In gaps over 2 eV the levels moved by 0.3% of the gap on average, the relaxation energies by 1.5% of their mean and the barriers by 5% of theirs. In narrower gaps those were 1.3%, 7% and 27%, the last mostly in a few cases. Cross-sections typically moved under twofold, but at worst by over 10⁵ (in Ge). By the later, fuller set of those repeats, about one in nine distances between the minima, and one in seven Huang–Rhys factors, moved by 10% or more. Searching 26 crossings in all coordinates changed their barriers by about 20% of their mean, and lowered 5 by over 0.1 eV. In a small cell, VASP's HSE06 repeated 172 sums of the two relaxation energies to 0.3% of their mean in the wider gaps, and to 0.5% in the narrower. In one more it ended in another electronic state, and was 55% higher. A barrier that rests on an extended curve is rough. Searching 61 defects again, with three times the random moves, found a lower state at 7 of their 183 stable charges (4%).", "definitions": "Q is the mass-weighted distance along the straight line from the higher charge's minimum (x = 0) to the lower's (x = 1). A charge's relaxation energy is its energy at the other's structure above its own minimum. Its phonon energy is from the cell's curvature along Q about that minimum, and its Huang–Rhys factor counts the phonons in its relaxation. A barrier on the curves is the least classical energy at which the two states meet, with the carrier at its band's edge. Tunnelling or a crossing off the line can make a real activation energy far lower, and a repulsive centre's field adds to it. Marcus's is (released − λ)²/4λ, for the mean relaxation energy λ, where the two are within twofold. A capture is inverted if it releases more than the final charge's relaxation energy. Light's energies are vertical ones, between the level and that band's edge. They're given where they lie in the gap and both charges keep the carrier on the defect, and don't show that it glows. A width is at half height, for a Gaussian. It takes one vibration along the line for all those in the cell, and so is narrower than they would give wherever soft and stiff ones both take part. A cross-section is for direct capture by many phonons alone, into one final structure, and is the coefficient over √(3kT/m), with the density-of-states mass. It leaves out capture through excited or hydrogen-like states, other vibrations, Auger capture and light, so a real one can be far larger. The carrier is taken to be in its band, though many oxides trap holes by themselves. A host's atom between the sites, with an empty site beside it, has sometimes just swung aside by about 1 Å, with its bonds whole. A small v is a vacancy.", "notes_with_values_in_HSE06_unless_they_name_another_method": ["In this host HSE06 traps a hole with no defect, about 0.29 eV from its band's edge. So a defect binds one only by as much as its level is deeper than that.", "Some of these results are doubtful; see the notes after them."], "band_gap_eV": {"HSE06": 5.24, "DD-r²SCAN": 6.03, "HISS": 5.89, "r²SCAN": 4.23}, "level_above_valence_band_eV": {"HSE06": 0.66, "DD-r²SCAN": 0.82, "HISS": 0.92, "r²SCAN": -0.65}, "distance_between_the_minima_u½Å": {"HSE06": 3.25, "DD-r²SCAN": 3.13, "HISS": 3.27, "r²SCAN": 8.15}, "longest_move_of_an_atom_Å": {"HSE06": 0.16, "DD-r²SCAN": 0.15, "HISS": 0.16, "r²SCAN": 0.82}, "part_of_each_relaxation_energy_from_ions_beyond_the_cell_eV": 0.31, "states": [{"charge": 6, "net_spin_μB": 1, "structure_in_HSE06": "One N lies between the sites, with 3 O at 1.32 to 1.35 Å and 3 La at 2.57 to 2.89 Å. A 4-fold site of O is empty, 2.63 Å from the N. Of the host's other atoms, these have drawn together: La–La from 3.78 to 3.17 Å and La–O from 3.68 to 2.59 Å. Of the host's other atoms, these have drawn apart: La–O from 2.37 to 3.36 Å and La–O from 2.37 to 3.24 Å.", "relaxation_is_a_rough_one_from_an_extended_curve_in": "HSE06, DD-r²SCAN and r²SCAN", "relaxation_energy_eV": {"HSE06": 1.48, "DD-r²SCAN": 1.56, "HISS": 1.63, "r²SCAN": 2.2}, "phonon_energy_meV": {"HSE06": 31, "DD-r²SCAN": 33, "HISS": 32, "r²SCAN": 54}, "Huang_Rhys_factor": {"HSE06": 42.0, "DD-r²SCAN": 42.0, "HISS": 46.0, "r²SCAN": 40.0}}, {"charge": 5, "net_spin_μB": 0, "structure_in_HSE06": "One N lies between the sites, with 3 O at 1.40 to 1.47 Å and 3 La at 2.63 to 2.78 Å. A 4-fold site of O is empty, 2.65 Å from the N. Of the host's other atoms, these have drawn together: La–O from 3.68 to 2.74 Å. Of the host's other atoms, these have drawn apart: La–O from 2.37 to 3.39 Å and La–O from 2.37 to 3.08 Å.", "relaxation_energy_eV": {"HSE06": 1.73, "DD-r²SCAN": 1.79, "HISS": 1.84, "r²SCAN": 1.99}, "phonon_energy_meV": {"HSE06": 35, "DD-r²SCAN": 36, "HISS": 36, "r²SCAN": 17}, "Huang_Rhys_factor": {"HSE06": 46.0, "DD-r²SCAN": 45.0, "HISS": 48.0, "r²SCAN": 100.0}}], "electron_capture": {"reaction": "N_O(+6) + e⁻ → N_O(+5)", "centre": "attractive", "energy_released_eV": {"HSE06": 4.58, "DD-r²SCAN": 5.21, "HISS": 4.98, "r²SCAN": 4.87}, "barrier_rests_on_an_extended_curve_in": "DD-r²SCAN", "barrier_on_the_curves_eV": {"r²SCAN": "over 2.5"}, "Marcus's_barrier_eV": {"HSE06": 1.38, "DD-r²SCAN": 1.88, "HISS": 1.52, "r²SCAN": 0.92}, "emitted_light_eV": {"HSE06": 2.85, "DD-r²SCAN": 3.43, "HISS": 3.13, "r²SCAN": 2.88}, "its_width_at_0_K_eV": {"HSE06": 0.6, "DD-r²SCAN": 0.62, "HISS": 0.62, "r²SCAN": 0.41}, "doubts_on_the_cross_section": "An attractive centre often captures much faster through its hydrogen-like states.", "direct_multiphonon_cross_section_at_300_K_cm²": {"HSE06": "under 1e-24", "DD-r²SCAN": "under 1e-24", "HISS": "under 1e-24"}, "in_HSE06": {"coupling_eV_per_u½Å": 0.0042, "coupling_taken_at": "N_O(+6)", "Sommerfeld_factor_at_300_K": 38.0}}, "hole_capture": {"reaction": "N_O(+5) + h⁺ → N_O(+6)", "centre": "repulsive", "energy_released_eV": {"HSE06": 0.66, "DD-r²SCAN": 0.82, "HISS": 0.92, "r²SCAN": -0.65}, "barrier_rests_on_an_extended_curve_in": "DD-r²SCAN", "barrier_on_the_curves_eV": {"HISS": 0.09}, "Marcus's_barrier_eV": {"HSE06": 0.14, "DD-r²SCAN": 0.11, "HISS": 0.1, "r²SCAN": 0.9}, "absorbed_light_that_frees_the_carrier_eV": {"HSE06": 2.38, "DD-r²SCAN": 2.61, "HISS": 2.76, "r²SCAN": 1.34}, "no_cross_section": "No usable electron–phonon coupling was obtained."}, "agreement_between_methods": {"the_level_lies": {"in the gap's lower half": "HSE06, DD-r²SCAN and HISS", "outside the gap": "r²SCAN"}, "the_lower_barrier_on_the_curves_is": {"the hole's": "HSE06, DD-r²SCAN, HISS and r²SCAN"}, "the_electron's_capture_is": {"inverted": "HSE06, DD-r²SCAN, HISS and r²SCAN"}, "the_hole's_capture_is": {"not inverted": "HSE06, DD-r²SCAN, HISS and r²SCAN"}, "range_of_λ_among_the_hybrids_as_percent_of_its_mean": 8}, "atoms_in_HSE06": {"orbital_that_takes_the_carrier": "By Löwdin's projections at x = 0.5 and one k-point, which can make like atoms differ, it has 35% on N1 (mostly p), 16% on O1 (mostly p), 16% on O2 (mostly p) and 13% on O3 (mostly p), and 2% on the half of the atoms that is furthest from the defect.", "bonds_and_near_distances_that_change_most_Å_from_+6_to_+5": ["N1–La5 2.844 → 2.633", "O8–La8 3.037 → 2.842", "La4–N1 3.586 → 3.418", "La7–O1 3.239 → 3.077", "La2–O8 2.592 → 2.736", "O3–N1 1.346 → 1.470"], "columns": "atom | place at x = 0, in Å from the defect's middle | move to x = 1, in Å | moments at x = 0 and 1, in μB | Bader charges likewise", "nearest_atoms": ["N1 | 0.76 -0.41 0.99 | 0.13 0.01 -0.08 | 0.39 0.00 | 0.61 0.33", "O1 | 0.82 0.84 0.59 | -0.04 0.13 0.05 | 0.18 0.00 | -0.75 -0.89", "O2 | -0.27 -1.11 0.57 | -0.03 0.08 -0.02 | 0.17 0.00 | -0.75 -0.88", "O3 | 1.02 -0.58 2.30 | -0.02 0.04 0.07 | 0.15 0.00 | -0.79 -0.94", "La1 | -2.87 1.61 -1.73 | 0.01 0.00 0.01 | 0.00 0.00 | 2.15 2.14", "La2 | -1.27 0.68 2.13 | 0.06 -0.03 -0.03 | 0.02 0.00 | 2.07 2.10", "La3 | -0.70 -2.00 -1.89 | 0.00 0.04 0.06 | 0.00 0.00 | 2.14 2.14", "La4 | 1.37 1.61 -1.91 | -0.03 -0.02 0.07 | 0.00 0.00 | 2.14 2.14", "O4 | -2.49 -0.65 -2.94 | 0.01 0.00 0.00 | 0.00 0.00 | -1.45 -1.46", "O5 | -2.73 1.53 0.71 | -0.01 0.01 0.01 | 0.00 0.00 | -1.38 -1.39", "O6 | -0.74 2.45 -2.97 | 0.00 -0.02 0.00 | 0.00 0.00 | -1.46 -1.46", "O7 | 3.20 -1.86 0.83 | 0.10 -0.06 -0.01 | 0.03 0.00 | -1.37 -1.38", "La5 | 3.44 0.42 1.45 | -0.09 -0.05 -0.02 | 0.01 0.00 | 2.14 2.15", "La6 | 1.33 -3.21 1.46 | -0.01 0.11 -0.03 | 0.01 0.00 | 2.14 2.16", "O8 | -0.80 0.39 4.66 | -0.01 0.00 0.13 | 0.01 0.00 | -1.40 -1.41", "La7 | 1.21 3.91 1.53 | -0.01 -0.03 -0.01 | 0.00 0.00 | 2.16 2.16", "La8 | -0.80 0.32 7.70 | 0.00 0.00 -0.07 | 0.00 0.00 | 2.17 2.16"]}, "curves_in_HSE06": {"columns": "x | Q in u½Å | the cell's energy in eV above its own minimum, of N_O(+6) | of N_O(+5). Brackets mark a point that the curve leaves out, as one charge's electrons are changing their state there or before it, and a dash one that wasn't obtained.", "points": ["-1.67 | -5.41 | 2.520 | (6.487)", "-1.13 | -3.68 | 1.345 | 4.943", "-0.71 | -2.30 | 0.577 | 3.591", "-0.34 | -1.09 | 0.137 | 2.394", "0.00 | 0.00 | 0.000 | 1.418", "0.25 | 0.81 | 0.078 | 0.821", "0.50 | 1.62 | 0.307 | 0.372", "0.75 | 2.44 | 0.667 | 0.094", "1.00 | 3.25 | (1.077) | 0.000", "1.31 | 4.24 | (1.353) | 0.141", "1.63 | 5.30 | – | 0.596", "1.97 | 6.41 | – | 1.391", "2.34 | 7.61 | – | 2.585"]}, "host_crystal": {"primitive_cell_Å": ["3.9352 0.0000 0.0000", "-1.9676 3.4080 0.0000", "0.0000 0.0000 6.1270"], "supercell_matrix": [[2, 4, 0], [2, -2, 0], [-1, -2, -2]], "nearest_image_Å": 13.6, "means_over_directions_in_r²SCAN": {"optical_permittivity": 4.45, "static_permittivity": 26.2, "mean_longitudinal_optical_phonon_meV": 64}, "masses_of_one_band_and_valley_in_HSE06": {"electron": {"density_of_states": 1.0, "harmonic_mean": 1.0}, "hole": {"density_of_states": 2.3, "harmonic_mean": 1.9}}}, "notes_on_the_results": {"notes_with_values_in_HSE06_unless_they_name_another_method": ["In N_O(+6), N has left its site.", "N_O(+6) is never the lowest charge (a negative U), by at least 0.28 eV: +7 and +5 are equal at 0.59 eV from the valence band's edge.", "This N_O(+5) lies 0.35 eV above the lowest that was found at that charge, and so is metastable. The level between the two charges' lowest states is at 0.30 eV from the valence band's edge.", "In N_O(+5), N has left its site.", "In HSE06, DD-r²SCAN, HISS and r²SCAN the charge correction of N_O(+6) is large or fits poorly, so the level is less sure.", "In HSE06, DD-r²SCAN and HISS the charge correction of N_O(+5) is large or fits poorly, so the level is less sure.", "In r²SCAN an atom ended over 0.25 Å from its start, so the values are for another structure than HSE06's.", "In r²SCAN the level lies outside the gap, so one of the two charges would give up its carrier to a band.", "In r²SCAN the bound on the electron's barrier holds only on this straight line. Two parabolas with the mean relaxation energy would cross at under half that height, so a bent path may be far lower.", "In r²SCAN an atom moves by over 0.6 Å, so one straight vibration describes the change only roughly.", "With no defect, this host traps two holes in HSE06 as an O–O bond, and this level is little deeper than that, if at all. "]}, "run_times": ["HSE06 relaxation and search for lower electronic states in our DFT code, 4 runs (120 atoms): 22 to 51 s each on one H100.", "HSE06 in our DFT code: both charges' relaxations, the points of both curves, and the searches for lower electronic states (120 atoms): 158 s on one H100.", "HSE06 relaxation of the perfect supercell, and band edges in the primitive cell, in our DFT code (120 atoms): 19 s on one H200.", "HSE06 electron–phonon couplings with the band edges in our DFT code (120 atoms): 183 s on one H100.", "DD-r²SCAN in our DFT code: both charges' relaxations, the points of both curves, and the searches for lower electronic states (120 atoms): 215 s on one H100.", "DD-r²SCAN relaxation of the perfect supercell, and band edges in the primitive cell, in our DFT code (120 atoms): 19 s on one H200.", "HISS in our DFT code: both charges' relaxations, the points of both curves, and the searches for lower electronic states (120 atoms): 208 s on one H100.", "HISS relaxation of the perfect supercell, and band edges in the primitive cell, in our DFT code (120 atoms): 31 s on one H200.", "r²SCAN in our DFT code: both charges' relaxations, the points of both curves, and the searches for lower electronic states (120 atoms): 1,185 s on 32 vCPUs (AMD EPYC 9755).", "r²SCAN relaxation of the perfect supercell, and band edges in the primitive cell, in our DFT code (120 atoms): 18 s on 32 vCPUs (AMD EPYC)."]}